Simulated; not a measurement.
{"formula": "SrAg2AuIn", "space_group": "Imm2", "property": "plasma frequency and Fermi velocity", "method": {"name": "r²SCAN", "program": "The DFT code and BoltzTraP2 26.3.1", "known_error": "In our tests on 28 metals, its plasma frequencies missed the measured ones by 13% in the median and were mostly too high, most of all in the magnets Fe and FeSn, at 1.7 and 2.6 times the measured."}, "notes": ["BoltzTraP2 interpolated the bands from 674 irreducible k-points. The sums over the Fermi surface are at 300 K, without spin–orbit coupling. The plasma frequency is Drude's, unscreened. All electrons are taken to have one mean free path λ, which isn't calculated. Correlations that make electrons heavier are left out."], "structure": {"cell": {"a": 4.251, "b": 4.406, "c": 12.758}, "sites": [["Sr", "2a", 0, 0, 0], ["Ag", "2a", 0, 0, 0.3845], ["Ag", "2b", 0, 0.5, 0.7406], ["Au", "2a", 0, 0, 0.598], ["In", "2b", 0, 0.5, 0.245]], "relaxed_in": "r²SCAN", "starting_structure": "a calculated one from the Alexandria database"}, "values": {"plasma_frequency_eV": 5.32, "rms_fermi_velocity_1e5_m_per_s": 9.0, "resistivity_times_mean_free_path_1e-16_ohm_m2": 16.0, "lowest_plasma_frequency_eV": 4.69, "highest_plasma_frequency_eV": 5.74, "resistivity_times_mean_free_path_along_best_axis_1e-16_ohm_m2": 14.0, "resistivity_times_mean_free_path_along_worst_axis_1e-16_ohm_m2": 20.5}, "ground_state": {"method": "r²SCAN", "program": "dft", "energy_above_hull_meV_per_atom": 48, "magnetic_order": "none"}, "notes_on_the_results": {"notes": ["The plasma frequency is 5.74 eV along b, 5.48 along a and 4.69 along c, with a root mean square of 5.32. On their own k-mesh, these sums have 0.32 states per eV and atom at the Fermi level.", "The resistivity times λ is 14.0 × 10⁻¹⁶ Ω m² along b, 14.9 along a and 20.5 along c, with a harmonic mean of 16.0."]}, "run_times": {"this_property": ["r²SCAN single point with band energies, 4 runs (5 atoms, 392 k-points): from 21 s (bands at 112 k-points) to 46 s (bands at 306 k-points) on 4 vCPUs (AMD EPYC), summing to 2.5 min.", "r²SCAN single point with band energies (5 atoms, 392 k-points, bands at 674 k-points): 18 s on 16 vCPUs (AMD EPYC).", "BoltzTraP2, band interpolation and Boltzmann transport, 3 runs (5 atoms, 5 bands): from 7 s (112 irreducible k-points) to 11 s (674 irreducible k-points) on 4 vCPUs (AMD EPYC), summing to 25 s.", "Together these used 17 vCPU-minutes."]}}